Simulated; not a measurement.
{"formula": "Tl2PbHfCl8", "space_group": "P2/m", "property": "Bader charges", "method": {"name": "r²SCAN+rVV10, with Bader's analysis of the density", "program": "our DFT code", "known_error": "In our tests on over 100 crystals, our DFT code's and VASP's mean charges of an element differed by 0.01 e in the median, and by about 0.3 e at most, in perchlorates, where our DFT code's match a calculation with all the electrons."}, "notes": ["A Bader charge is not an oxidation state: in a salt it's usually smaller, and in an alloy it also counts how the atoms share the space.", "Our own script averages the atoms' charges, and gives any maximum of the density on a bond between two like atoms of a non-metal or metalloid to those atoms.", "The values leave out spin–orbit coupling.", "The remaining notes are on the crystal's structure and ground state.", "The gap of a halide in r²SCAN+rVV10 is typically 25 to 35% too narrow, by our tests.", "With spin–orbit coupling a gap in r²SCAN+rVV10 is usually too narrow, so it needn't be nearer the real one than the gap without."], "values": {"mean_charges_e": {"Tl": 0.77, "Pb": 1.36, "Hf": 2.49, "Cl": -0.67}, "mean_basin_volumes_Å3": {"Tl": 32.5, "Pb": 25.2, "Hf": 11.5, "Cl": 32.9}}, "structure": {"cell": {"a": 6.03, "b": 8.279, "c": 7.542, "beta": 88.13}, "sites": [["Tl", "2i", 0, 0.2587, 0], ["Pb", "1g", 0.5, 0, 0.5], ["Hf", "1h", 0.5, 0.5, 0.5], ["Cl", "2m", 0.2443, 0, 0.1931], ["Cl", "2n", 0.3197, 0.5, 0.2185], ["Cl", "4o", 0.2465, 0.2866, 0.6144]], "relaxed_in": "r²SCAN+rVV10", "starting_structure": "a calculated one from the Alexandria database"}, "ground_state": {"method": "r²SCAN+rVV10", "program": "our DFT code", "energy_above_hull_meV_per_atom": 108, "magnetic_order": "none"}, "notes_on_the_results": {"notes": ["The basins leave out 3% of the cell, where the density is under 0.001 electrons per bohr³."]}, "run_times": {"this_property": ["Our DFT code, r²SCAN+rVV10 single point with Bader charges (12 atoms, 108 k-points): 24 s on 16 vCPUs (Intel Xeon)."]}}